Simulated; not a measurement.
{"formula": "BeCdGe2P4", "space_group": "I-4", "property": "point defect", "of": {"defect": "Mn on Ge's site", "site": ["Ge", "2d", 0, 0.5, 0.75]}, "method": {"name": "HSE06 supercell at one k-point, with the atoms held where r²SCAN left them after a search in PBEsol, and corrected for its size", "program": "VASP 6.6.1, with our DFT code for the band gap and the permittivities, and pydefect 0.10.1 for the correction", "known_error": "Twelve levels of V to Ni in five semiconductors, none an oxide or halide, lay 0.2 eV too near the valence band on average and up to 0.75."}, "notes": ["VASP then ran HSE06 on four of the defect's structures and on the perfect cell, with the atoms held. Those are the states that were stable in r²SCAN or might become so, with any other spin that lay lowest in PBEsol but that neither of the two could hold, and the hybrid hasn't tested any other charge. The valence-band top is the perfect cell's highest level, moved by r²SCAN's step from its k-point to the true top, and the gap of 1.7 eV is HSE06's by our DFT code.", "Where Mn has a partly filled d or f shell, its levels are less sure, since its structures and spins come from semilocal functionals, and a hybrid too can misplace such a shell.", "Only the nearest neighbours are listed, so longer bonds may be left out.", "The remaining notes are on the crystal's structure and ground state.", "The gap in r²SCAN is typically 20 to 30% too narrow, by our tests."], "caution": "Some of these results are doubtful; see the notes after them.", "values": {"host_band_gap_eV": 1.72, "stable_charges": [0, -1, -2], "transition_levels": [{"charges": "0/-1", "above_valence_band_eV": 0.77, "below_conduction_band_eV": 0.95}, {"charges": "-1/-2", "above_valence_band_eV": 1.28, "below_conduction_band_eV": 0.44}]}, "structure": {"cell": {"a": 5.444, "c": 10.735}, "sites": [["Be", "2a", 0, 0, 0], ["Cd", "2c", 0, 0.5, 0.25], ["Ge", "2b", 0, 0, 0.5], ["Ge", "2d", 0, 0.5, 0.75], ["P", "8g", 0.2247, 0.2538, 0.8854]], "relaxed_in": "r²SCAN", "starting_structure": "a calculated one from the Open Quantum Materials Database"}, "ground_state": {"method": "r²SCAN", "program": "our DFT code", "energy_above_hull_meV_per_atom": 44, "magnetic_order": "none"}, "notes_on_the_results": {"notes": ["Charges from +3 to −3 were calculated, in a supercell of 48 atoms whose images lie 10.1 Å apart. There, at one mean-value k-point, away from Γ, VASP relaxed 39 defect structures with PBEsol, and then, with r²SCAN, the best at each charge that the defect held. A relaxation stops, often at its first step in the second functional, once it is predicted to gain under 4 meV more in the first or 8 meV in the second, and that gain is counted. One that runs out of steps may have up to 50 meV left. The size correction (after Kumagai and Oba) uses a static permittivity of 12.0 to 12.4 by axis. Of two sites it is on the one that is lowest at a charge of +3, by 0.19 eV in PBEsol. Its other charges were started only there, and on another site its levels may differ.", "As the Fermi level rises through the gap, the defect's charge goes from 0 to −1, then −2. (0/−1) lies 0.77 eV above the valence-band top and 0.95 eV below the conduction-band bottom. (−1/−2) lies 1.28 eV above the valence-band top and 0.44 eV below the conduction-band bottom. No positive state was found to be stable in the gap (though the crossing (+1/0) lies only 0.33 eV inside the valence band).", "Counting from the valence-band top, the study from r²SCAN's energies, in the same gap, has (+1/0) at 0.01 eV; (0/−1) at 0.94 eV; (−1/−2) at 1.48 eV.", "At a charge of 0, with three unpaired electrons and 82% of the atoms' spin on one Mn, it has 4 P at 2.30 Å, where Ge had 4 P at 2.32 Å. At a charge of −1, with four unpaired electrons and 90% of the atoms' spin on one Mn, it has 4 P at 2.31 to 2.35 Å, where Ge had 4 P at 2.32 Å. At a charge of −2, with five unpaired electrons and 95% of the atoms' spin on one Mn, it has 4 P at 2.36 Å, where Ge had 4 P at 2.32 Å.", "At a charge of +1, HSE06 leaves a force of 0.8 eV/Å, net of any in the perfect cell, on an atom of a localised state that misses being stable by 0.33 eV, so that state might gain up to some tenths of an eV by relaxing."]}, "run_times": {"this_property": ["Our DFT code, r²SCAN single point (8 atoms, 75 k-points): 9 s on 4 vCPUs (Intel Xeon Platinum 8259CL).", "Our DFT code, HSE06 single point with band energies (8 atoms, 5×5×5 k-mesh, bands at 4 k-points): 77 s on 16 vCPUs (Intel Xeon).", "Our DFT code, r²SCAN single point with band energies (8 atoms, 128 k-points, bands at 4 k-points): 9 s on 4 vCPUs (Intel Xeon).", "Our DFT code, r²SCAN DFPT Γ-point phonons, permittivity and Born charges with their ground state (8 atoms, 5×5×5 k-mesh, further k-points of its own for the field's response): 23 s on 16 vCPUs (AMD EPYC).", "pydefect, finite-size charge corrections, 44 runs: 1 to 4 s each on 4 vCPUs (AMD EPYC), summing to 1.7 min.", "Its runs, timed or not, include those on the perfect crystal, and the semilocal search for the defect's structures."]}}